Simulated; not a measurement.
{"formula": "FeSnF4", "space_group": "P-1", "property": "surface energy and band edges", "of": {"face": "(1 0 0)", "termination": "half a plane of Fe, with F at 0.62 Å beneath it as cut"}, "method": {"name": "r²SCAN+U (U = 2.5 eV on Fe) on a slab, with HSE06 for the band edges that are marked so", "program": "dft", "known_error": "Magnets with a gap are untested, and on ten faces of other crystals ionisation energies were on average 0.8 eV too low in r²SCAN and 0.4 eV off in HSE06, and up to 1.7 and 1.1 too low. No slab in those tests had a U."}, "notes": ["The slab was started in the crystal's magnetic order, and no other was tried at the face.", "The band edges are the crystal's own, and leave out the face's states in the gap.", "The moments are sizes, for each element's outermost atoms, however deep those lie. Each is within a sphere whose radius is about 0.4 of its atom's shortest bond, so a change in that bond at the face changes the value by that alone.", "The cut leaves half of one plane on each side, and a face that ends in a whole plane can have very different values.", "The cut breaks 8.6 Fe–F (1.97 to 2.18 Å) bonds per nm², for the two new faces together.", "The slab is bare and stoichiometric. A learned potential (PET-OMat) chose its cut and starting positions, from which r²SCAN+U relaxed it, with its middle held. A reconstruction may have been missed.", "The values leave out spin–orbit coupling.", "The remaining notes are on the crystal's structure and ground state.", "In our tests on five chlorides and bromides, the gap in r²SCAN with a U was up to 1.5 eV too narrow. We have tested no fluoride, whose gap may be several eV too narrow.", "r²SCAN+U can choose the wrong magnetic order, or give one to a crystal that really has none."], "caution": "Some of these results are doubtful; see the notes after them.", "values": {"surface_energy_J_per_m2": 0.36, "ionisation_energy_eV": 5.16, "electron_affinity_eV": 2.66, "ionisation_energy_hse06_eV": 5.34, "electron_affinity_hse06_eV": 2.32, "gap_at_face_eV": 2.31, "filled_surface_states_above_valence_top_eV": 0.2, "tensile_surface_stress_averaged_over_directions_N_per_m": -1.2, "outer_atoms_move_out_from_slab_middle_A": {"Fe": -1.26}, "moment_within_spheres_of_topmost_atoms_μB": {"Fe": 3.33}, "their_moment_within_spheres_in_the_crystal_μB": {"Fe": 3.42}}, "structure": {"cell": {"a": 5.11, "b": 5.433, "c": 6.808, "alpha": 71.26, "beta": 69.96, "gamma": 89.39}, "sites": [["Fe", "1a", 0, 0, 0], ["Fe", "1e", 0.5, 0.5, 0], ["Sn", "2i", 0.2339, 0.7371, 0.5365], ["F", "2i", 0.017, 0.9805, 0.3141], ["F", "2i", 0.1756, 0.4656, 0.3169], ["F", "2i", 0.2311, 0.349, 0.873], ["F", "2i", 0.3699, 0.8368, 0.8727]], "relaxed_in": "r²SCAN+U (U = 2.5 eV on Fe)", "starting_structure": "a calculated one from the Alexandria database", "slab": {"atoms": 120, "thickness_A": 23.9, "surface_cell": {"a": 5.43, "b": 12.94, "gamma": 94.7}}}, "ground_state": {"method": "r²SCAN+U", "program": "dft", "energy_above_hull_meV_per_atom": 19, "magnetic_order": "antiferromagnetic"}, "notes_on_the_results": {"notes": ["Relaxing forms new Fe–F bonds of 2.01 Å in place of severed ones.", "It moves Fe atoms by up to 1.3 Å, so the values are of a face that has rearranged, and may no longer end as it was cut.", "In HSE06 the crystal and the slab may have their open shells in different states, so its band edges are less sure.", "In the slab's middle, the orbitals that have a U started from the crystal's own filling. Near its faces they went on from a thinner slab's, which had started from that too. The free atoms were slightly shaken. Some or all of the outer Fe ions ended in another filling than the crystal's. The outer ions' other fillings weren't searched, and one may lie lower.", "Another cut of this face gives 0.35 J/m², as the mean of its two sides."]}, "run_times": {"this_property": ["The learned potential PET-OMat, first guess at the structure, which DFT may not use (24 atoms): 9 s on 4 vCPUs (AMD EPYC).", "The learned potential PET-OMat, screening and relaxations of candidate slabs, 4 runs: from 2.3 min (at most 96 atoms, 1 face) to 7.2 min (at most 96 atoms, 14 faces) on 16 vCPUs, summing to 17 min.", "r²SCAN+U relaxation in a fixed cell, 13 runs (spin-polarised): from 35 s (24 atoms, 48 k-points, 6 steps) to 18 min (72 atoms, 6 k-points, cell with vacuum, 8 steps) on 16 vCPUs, summing to 80 min.", "r²SCAN+U single point, 20 runs (spin-polarised): from 12 s (24 atoms, 48 k-points) to 7.5 min (120 atoms, 8 k-points, cell with vacuum) on 16 vCPUs, summing to 36 min.", "r²SCAN+U single point with band energies, 6 runs (spin-polarised): from 10 s (24 atoms, 24 k-points, bands at 1 k-point) to 19 min (120 atoms, 8 k-points, bands at 22 k-points, cell with vacuum) on 16 vCPUs, summing to 41 min.", "HSE06 single point with band energies (24 atoms, 24 k-points, bands at 3 k-points, spin-polarised): 41 s on 16 vCPUs (AMD EPYC).", "HSE06 single point, 4 runs (spin-polarised, cell with vacuum): from 16 min (24 atoms, 9 k-points) to 3.3 h (72 atoms, 3 k-points) on 16 vCPUs, summing to 7.2 h.", "HSE06 single point (72 atoms, 3 k-points, spin-polarised, cell with vacuum): 77 min on 32 vCPUs (AMD EPYC).", "HSE06 single point, with its SCF unconverged, 3 runs (72 atoms, 3 k-points, spin-polarised, cell with vacuum): 9.0 to 11 min each on 16 vCPUs (AMD EPYC), summing to 29 min.", "HSE06 single point, with its SCF unconverged (72 atoms, 3 k-points, spin-polarised, cell with vacuum): 12 min on 32 vCPUs (AMD EPYC).", "Together these used 218 vCPU-hours.", "These runs were for 5 cuts of its faces together."]}}